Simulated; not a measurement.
{"formula": "Sc2Cr2C3", "space_group": "C2/m", "property": "electric field gradients and quadrupole couplings", "method": {"name": "r²SCAN", "program": "dft", "known_error": "In our tests on 74 crystals, none a known magnet or with a U, 83 quadrupole couplings lay typically 10% from the measured ones, but small ones can be far off, and in four salts with nearly degenerate d orbitals Fe's Mössbauer splittings were mostly 1.6 to 3 times too large."}, "notes": ["The gradients are for atoms at rest. Vzz is the tensor's principal value of largest size. A coupling is the size of eQVzz/h, for the isotope's tabulated quadrupole moment Q (Stone, IAEA, INDC(NDS)-0833, 2021). A site's number counts its element's sites in the structure's order.", "The gradients are those of the magnetic state, whose order, uneven filling of the orbitals or slight distortion can give a site a gradient or an asymmetry that the structure's symmetry forbids. Where it makes a site's atoms differ, the largest is given. An NQR line leaves out the hyperfine field of that order, which would split it."], "caution": "Some of these results are doubtful; see the notes after them.", "values": {"sites": {"Sc": {"Vzz_1e21_V_per_m2": 2.17, "asymmetry": 0.25, "Vzz_axis": "towards a neighbouring C", "isotope": "45Sc", "quadrupole_coupling_size_MHz": 11.6, "highest_NQR_line_MHz": 2.46}, "Cr": {"Vzz_1e21_V_per_m2": -7.03, "asymmetry": 0.21, "isotope": "53Cr", "quadrupole_coupling_size_MHz": 25.5, "highest_NQR_line_MHz": 12.8}, "C1": {"Vzz_1e21_V_per_m2": -2.37, "asymmetry": 0.05}, "C2": {"Vzz_1e21_V_per_m2": -0.54, "asymmetry": 0.88}}}, "structure": {"cell": {"a": 10.764, "b": 3.131, "c": 5.323, "beta": 112.31}, "sites": [["Sc", "4i", 0.3882, 0, 0.1652], ["Cr", "4i", 0.1594, 0, 0.324], ["C", "2a", 0, 0, 0], ["C", "4i", 0.244, 0, 0.7275]], "relaxed_in": "r²SCAN", "starting_structure": "a guess, made by putting other elements into another crystal's structure, and relaxing or resizing it with learned potentials"}, "ground_state": {"method": "r²SCAN", "program": "dft", "energy_above_hull_meV_per_atom": 0, "magnetic_order": "antiferromagnetic"}, "notes_on_the_results": {"notes": ["At Cr, C1 and C2, a coarser mesh of k-points may change the gradient by up to a quarter, or by 0.04 × 10²¹ V/m² where it is small.", "Where the asymmetry is near 1, Vzz's sign and axis say little.", "The remaining notes are on the crystal's structure and ground state.", "DFT often gives a metal weak moments that the real one lacks, so this one's may not be real."]}, "run_times": {"this_property": ["r²SCAN single point with electric field gradients, 2 runs (14 atoms, spin-polarised): 87 s (560 k-points) and 4.1 min (1,122 k-points) on 16 vCPUs (AMD EPYC)."]}}